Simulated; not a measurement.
{"formula": "BaMnO3", "space_group": "P6_3/mmc", "property": "relaxed structure and ground state", "method": {"name": "r²SCAN+D4", "program": "dft", "in_general": "The crystal is relaxed with density functional theory in a plane-wave PAW code, using r²SCAN+D4, with spin. That is r²SCAN, a meta-GGA functional, with the D4 correction for dispersion forces. DFT starts from a learned potential's guess (PET-MAD or PET-OMat) where that lies near the starting structure, and from the starting structure too where the guess goes far. A few collinear magnetic orders are tried wherever a moment survives, and the relaxation keeps the starting symmetry unless such an order lowers it. All this is at 0 K, for perfectly ordered crystals, without zero-point energy, spin–orbit coupling or a Hubbard U. D4 adds an attraction between pairs of atoms, whose strength goes by their elements, their numbers of neighbours and their estimated charges, and a term for triples. For many elements the pairs' strength can change abruptly with the number of neighbours, which put steps of up to 40 meV per atom in the energies of their measured crystals as we scaled the cells. Such steps turned up with Be, Na, Mg, K, Ca, Cr, Mn, Fe, Co, Ni, Rb, Sr, Tc, Ru, Pd, In, Sn, Cs, Ba, Eu, Re, Os, Tl and Pb, though seldom with some of them. Smaller ones, of up to about 7 meV per atom, also turned up with some of the other elements, most often Mo and W."}, "notes": ["The dispersion term of r²SCAN+D4 can change abruptly with an atom's number of neighbours. As we scaled measured crystals' cells, this put steps of up to 36 meV per atom in the energies of some with Mn, and of up to 10 meV per atom in the energies of some with Ba. We didn't check this crystal or its elements' references for such a step. One could make its cell and energy wrong."], "values": {"volume_Å3_per_atom": 13.46, "density_g_per_cm3": 5.93, "formation_energy_eV_per_atom": -2.665, "band_gap_eV": 2.7, "least_direct_gap_eV": 2.76, "magnetic_order": "antiferromagnetic", "net_spin_moment_μB_per_formula_unit": 0.0, "largest_atomic_spin_moment_μB": 2.38}, "structure": {"cell": {"a": 5.693, "c": 4.794}, "sites": [["Ba", "2c", "1/3", "2/3", 0.25], ["Mn", "2a", 0, 0, 0], ["O", "6h", 0.8512, 0.7024, 0.25]], "relaxed_in": "r²SCAN+D4", "starting_structure": "a calculated one from the Materials Project", "before_relaxation": {"space_group": "P6_3mc", "cell": {"a": 5.721, "c": 4.882}, "sites": [["Ba", "2b", "1/3", "2/3", 0], ["Mn", "2a", 0, 0, 0.2344], ["O", "6c", 0.1477, 0.8523, 0.4842]]}}, "measured": ["Measured at an unlisted temperature: a = 5.699 Å and c = 4.815 Å (Cussen and Battle, Chemistry of Materials 12, 831, 2000; COD 4002228). The relaxed volume is 0.7% smaller. In the measured cell, the relaxed fractional coordinates put every atom within 0.01 Å of its measured place."], "notes_on_the_results": {"notes": ["Relaxed BaMnO₃: space group P6_3/mmc, 10 atoms in the primitive cell, 13.46 Å³ per atom, 5.93 g/cm³", "The crystal began in space group P6_3mc with 10 atoms in the primitive cell, and ended within 0.03 Å of this higher symmetry.", "Neighbours: Ba has 12 O (6 at 2.85 and 6 at 3.01 Å) [BaO₁₂ anticuboctahedron]. Mn has 6 O at 1.89 Å and 2 Mn at 2.40 Å [MnO₆ octahedron, angles 84 to 96°]. O has 2 Mn at 1.89 Å (78° apart) and 4 Ba (2 at 2.85 and 2 at 3.01 Å). The shortest Ba–Mn distance is 3.50 Å.", "DFT ends in this structure both from the starting structure and from a learned potential's guess.", "Formation energy: −2.665 eV per atom, from bcc Ba (space group Im-3m), antiferromagnetic δ-Mn (space group Im-3m, not its usual form) and O₂ molecules.", "Magnetism: antiferromagnetic, with no net moment. Spins are opposed in all of the Mn–Mn pairs at 2.40 Å. The spins form alternating (102) layers, 2.2 Å apart. The moments within atomic spheres, whose radii are about 0.4 of each atom's shortest bond and so grow with it, are Mn ±2.38 μB.", "This is the lowest state found from seven collinear starts. On the structure relaxed from parallel spins, rougher runs with fewer k-points give the states these energies in meV per Mn, by the share of Mn–Mn pairs that are opposed: this order (all at 2.43 Å and 2/3 at 5.68 Å), −152; all at 2.43 Å and none at 5.68 Å, −151; half at 2.43 Å and 2/3 at 5.68 Å, −79; half at 2.43 Å and none at 5.68 Å, −77; parallel, 0. With each relaxed and with the full k-points, this state lies 164 meV per Mn below parallel spins. The list leaves out further states, from −2.1 up.", "Band gap (r²SCAN+D4): 2.70 eV, indirect. The least direct gap is 2.76 eV. That is in the zone of the magnetic cell, which is twice as large as the crystal's primitive cell and folds its bands."]}, "run_times": {"this_calculation": ["The learned potential PET-OMat, first guess at the structure, which DFT may not use (10 atoms): 10 s on 4 vCPUs (Intel Xeon).", "r²SCAN+D4 single point, 9 runs: from 5 s (10 atoms, 4×4×4 k-mesh, light settings) to 18 s (20 atoms, 32 k-points, spin-polarised, light settings) on 4 vCPUs, summing to 1.7 min.", "r²SCAN+D4 relaxation, 4 runs (10 atoms, spin-polarised): from 15 s (4×4×4 k-mesh, 4 steps) to 25 s (80 k-points, 8 steps) on 4 vCPUs, summing to 76 s.", "r²SCAN+D4 relaxation, 4 runs (spin-polarised): from 11 s (10 atoms, 392 k-points, 2 steps) to 24 s (20 atoms, 144 k-points, 2 steps) on 16 vCPUs, summing to 60 s.", "r²SCAN+D4 single point with band energies, 2 runs (20 atoms, 144 k-points, spin-polarised): 13 s (bands at 8 k-points) and 33 s (bands at 72 k-points) on 16 vCPUs (AMD EPYC).", "Together these used 41 vCPU-minutes."]}}